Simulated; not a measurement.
{"material": "amorphous SiO₂/largely crystalline HfO₂ with an oxide layer of 75% Ce and 25% Lu", "family": "dipole layers between amorphous silica and largely crystalline hafnia", "design": {"dopant": "Lu", "codopant": "Ce", "share": 75}, "added_cations_1e14_per_cm2": {"Ce": 5.44, "Lu": 1.81}, "method": "Learned potentials made this structure. NEP89 quenched the two films, and PET-MAD relaxed them, and then, with every mass set to 25 u, melted the middle of the stack at 5000 K, held it at 3200 K for 4.5 ps, cooled it to 1400 K in 9 ps and then to 100 K, and relaxed it. r²SCAN at 500 eV (PAW, Γ point, dipole correction) then relaxed it for up to 12 steps, towards 0.12 eV/Å. Atoms tagged 0 stayed where the potentials put them, and those tagged 2 moved as one body. The undoped stacks' and crystalline oxides' values were calculated beforehand in the DFT code, with the same PAW files. A threshold shift is the vacuum step of a blank, which is the same stack with a layer of HfO₂, less this stack's.", "check_against_measurements": "This method missed its check: for six elements, differences between mean shifts were 0.32 V off, where 0.25 was allowed and predicting no change gives 0.44. That supports a large change's direction, and not its size. The other quantities are unchecked. No measured shift was compared for Ce. No measured shift was compared for Lu.", "limits": "There is no silicon channel, gate metal or fixed charge, and the layer was put at the interface by hand. The potentials have no explicit long-range electrostatics. PET-MAD's energies favour large dipoles more than r²SCAN's do, so it probably exaggerates differences between layers. The slab's free faces can set its gap. The melt's height is fixed by an assumed volume for each oxide, which the added thickness mostly repeats.", "note": "This is one small glass. Its step scatters from glass to glass by 0.6 to 1.2 V, depending on the layer, so only the mean of many is a prediction. A state's shares are as the DFT code divides it among the atoms, and another division would give other shares.", "zero_of_the_shifts": "The blank only adds HfO₂ to HfO₂, which should shift nothing, yet its vacuum step lies 0.26 ± 0.05 V from that of the stack with no layer, for an unknown cause. So the zero of these shifts is unsure by about that much, and those from the blank were mostly more negative than the measured ones.", "threshold_shift_of_all_cells_V": {"mean": -0.427, "standard_error": 0.062, "cells": 127, "mean_from_the_stack_with_no_layer": -0.159}, "r2SCAN": {"vacuum_step_hafnia_less_silica_eV": 0.248, "slab_gap_eV": 0.335, "highest_filled_state_shares": {"O": 0.94, "Si": 0.0, "Hf": 0.05, "Lu": 0.0, "Ce": 0.01}, "lowest_empty_state_shares": {"O": 0.03, "Si": 0.0, "Hf": 0.0, "Lu": 0.0, "Ce": 0.97}, "threshold_shift_V": -1.666, "largest_force_left_eV_per_angstrom": 0.114, "dopants": {"Ce": {"effective_coordination_number": 4.87, "oxygen_bond_angstrom": 2.229, "share_of_its_oxygens_on_Si": 0.44, "share_of_its_oxygens_on_Hf": 0.52}, "Lu": {"effective_coordination_number": 5.74, "oxygen_bond_angstrom": 2.23, "share_of_its_oxygens_on_Si": 0.54, "share_of_its_oxygens_on_Hf": 0.46}}, "Si_O_Si_bridges": 37, "oxygens_on_one_Si": 22, "O_O_bonds": 0}, "structure_from_the_learned_potentials": {"cell_angstrom": [10.5, 10.5, 30.0], "elements": "O O O O O O Si O O O O O Si Si O O Si O O Si O O Si Si O O O Si O Si Si O O O O O Si O O O Si O O Si Si Si O Si Si Si Si Si O O Si Si O O O O O Si O O Si O O O O O O O Hf O Hf Hf O Hf Hf Hf O Hf O O O O O O O Hf Hf O Hf Hf O O O O Hf O O O Hf O O O O Hf O O O O O Hf O O O Hf Hf Hf O Hf O O O Hf Hf O O O O O O O O O O Hf Hf O O O Hf O O O O O O O O Lu Ce Ce Lu O O O O O O O Ce Ce O Ce Ce", "tags": "11011101000011110100001111110101011001101010001011111001111110011000000121112121222212212121211121221121211211122111211112222122112212222121112211111111111111111111111", "positions_angstrom": [[9.413, 3.765, 11.272], [2.157, 7.966, 11.797], [5.738, 10.232, 6.514], [3.909, 8.131, 19.445], [8.997, 6.743, 14.56], [2.035, 10.24, 13.114], [6.43, 6.566, 7.742], [3.76, 4.749, 9.717], [1.25, 0.537, 7.627], [0.655, 1.933, 5.506], [3.642, 8.702, 6.952], [6.142, 5.999, 9.264], [8.143, 1.72, 17.459], [6.204, 5.502, 12.35], [10.061, 1.305, 9.309], [9.652, 1.173, 13.249], [0.728, 7.141, 8.143], [2.258, 1.997, 9.633], [9.621, 7.134, 5.596], [8.644, 1.46, 8.481], [10.139, 5.967, 7.9], [3.02, 0.403, 5.834], [2.637, 6.358, 14.632], [1.046, 6.926, 11.256], [10.477, 5.133, 18.951], [4.68, 0.465, 14.732], [7.01, 8.787, 14.58], [4.406, 4.018, 14.313], [0.461, 9.756, 5.401], [4.668, 6.06, 9.943], [0.999, 1.764, 8.663], [4.899, 6.103, 11.555], [2.16, 6.698, 7.49], [0.82, 7.323, 9.729], [6.817, 6.471, 15.771], [4.944, 6.432, 7.028], [1.363, 0.512, 6.01], [7.818, 2.582, 9.392], [6.903, 4.468, 11.302], [7.773, 0.113, 8.255], [3.467, 0.845, 9.8], [8.379, 9.39, 6.084], [0.222, 4.856, 16.134], [7.14, 9.61, 7.142], [4.124, 10.233, 6.891], [3.674, 7.267, 7.663], [5.7, 4.764, 13.686], [10.28, 2.947, 6.491], [7.378, 7.231, 14.455], [10.244, 7.451, 13.765], [2.813, 9.432, 11.892], [7.935, 3.26, 10.88], [4.333, 5.549, 18.294], [0.056, 8.493, 7.547], [9.87, 8.713, 6.095], [8.26, 1.953, 13.382], [4.308, 9.6, 12.481], [3.587, 7.492, 14.036], [4.425, 1.609, 10.819], [7.47, 2.039, 11.903], [3.04, 4.902, 13.939], [9.252, 5.818, 6.544], [8.962, 2.128, 7.029], [7.075, 6.722, 12.928], [0.434, 1.858, 17.297], [9.746, 4.379, 5.9], [3.961, 7.389, 9.258], [6.796, 8.162, 7.805], [7.65, 5.815, 6.949], [4.055, 0.388, 8.385], [0.745, 3.134, 7.807], [1.429, 2.897, 12.537], [5.279, 6.48, 23.069], [1.84, 9.64, 15.7], [0.5, 0.2, 14.344], [5.471, 3.782, 17.701], [5.278, 2.596, 24.542], [7.084, 5.492, 20.217], [3.528, 3.892, 24.172], [3.52, 9.357, 14.682], [1.779, 2.597, 24.544], [7.03, 9.144, 24.17], [0.029, 0.114, 22.784], [7.029, 2.643, 22.588], [0.471, 0.478, 18.208], [5.281, 7.849, 24.54], [5.278, 10.289, 24.594], [5.857, 9.542, 20.568], [3.527, 2.642, 22.587], [6.98, 2.138, 20.524], [3.529, 9.143, 24.17], [8.463, 0.525, 16.425], [7.026, 3.893, 24.172], [10.332, 4.164, 20.677], [6.061, 3.717, 19.78], [1.812, 6.936, 18.584], [3.529, 0.115, 22.78], [0.489, 2.451, 19.983], [8.777, 6.479, 23.07], [0.032, 7.893, 22.583], [9.486, 2.617, 17.629], [8.788, 1.104, 21.01], [0.029, 9.14, 24.171], [2.037, 0.843, 20.97], [3.53, 5.365, 22.783], [6.9, 7.348, 19.35], [4.264, 2.476, 18.366], [1.778, 6.479, 23.068], [6.77, 9.105, 17.587], [3.326, 0.152, 18.885], [7.514, 1.01, 18.823], [8.779, 7.848, 24.541], [8.778, 10.29, 24.599], [2.672, 2.308, 19.506], [9.312, 9.129, 20.082], [5.241, 6.075, 20.971], [0.03, 2.64, 22.59], [0.102, 0.322, 20.253], [0.028, 7.355, 19.816], [7.414, 9.257, 19.487], [9.649, 7.373, 17.946], [5.28, 1.23, 23.069], [3.53, 7.892, 22.585], [1.778, 5.038, 24.595], [5.278, 5.039, 24.596], [3.95, 9.909, 20.61], [1.779, 1.229, 23.072], [8.78, 2.598, 24.545], [4.542, 3.86, 15.878], [5.129, 1.33, 20.963], [8.775, 5.039, 24.598], [7.027, 5.365, 22.782], [1.556, 6.382, 21.008], [7.032, 7.894, 22.584], [1.778, 7.847, 24.539], [7.031, 0.117, 22.782], [1.78, 10.288, 24.597], [3.392, 6.189, 20.098], [0.028, 3.893, 24.174], [1.713, 2.759, 17.711], [8.42, 3.782, 20.567], [8.972, 6.284, 20.887], [8.781, 1.23, 23.073], [0.026, 5.365, 22.784], [7.12, 5.207, 18.118], [1.268, 9.07, 19.917], [2.6, 4.278, 19.819], [2.778, 6.331, 16.202], [6.9, 2.572, 16.887], [1.462, 5.382, 11.505], [7.052, 1.186, 14.106], [5.338, 1.049, 12.745], [2.989, 3.684, 11.427], [9.082, 5.614, 17.016], [1.862, 4.979, 17.583], [8.623, 3.439, 13.93], [10.116, 8.977, 14.119], [2.67, 10.094, 10.432], [10.166, 7.107, 12.158], [1.063, 6.585, 14.166], [4.357, 8.873, 16.475], [4.218, 2.781, 13.267], [5.565, 7.231, 17.502], [2.295, 8.993, 17.912], [0.548, 1.608, 15.718], [10.446, 4.226, 13.122], [6.451, 10.444, 15.894]]}, "structure_after_r2SCAN": {"cell_angstrom": [10.5, 10.5, 30.0], "elements": "O O O O O O Si O O O O O Si Si O O Si O O Si O O Si Si O O O Si O Si Si O O O O O Si O O O Si O O Si Si Si O Si Si Si Si Si O O Si Si O O O O O Si O O Si O O O O O O O Hf O Hf Hf O Hf Hf Hf O Hf O O O O O O O Hf Hf O Hf Hf O O O O Hf O O O Hf O O O O Hf O O O O O Hf O O O Hf Hf Hf O Hf O O O Hf Hf O O O O O O O O O O Hf Hf O O O Hf O O O O O O O O Lu Ce Ce Lu O O O O O O O Ce Ce O Ce Ce", "tags": "11011101000011110100001111110101011001101010001011111001111110011000000121112121222212212121211121221121211211122111211112222122112212222121112211111111111111111111111", "positions_angstrom": [[9.421, 3.713, 11.37], [2.312, 7.777, 11.737], [5.738, 10.232, 6.514], [4.328, 7.631, 19.377], [9.177, 6.351, 14.53], [2.164, 9.981, 13.142], [6.43, 6.566, 7.742], [3.795, 4.718, 9.735], [1.25, 0.537, 7.627], [0.655, 1.933, 5.506], [3.642, 8.702, 6.952], [6.142, 5.999, 9.264], [8.483, 1.229, 17.428], [6.222, 5.328, 12.338], [10.065, 1.302, 9.303], [9.865, 0.872, 13.238], [0.728, 7.141, 8.143], [2.267, 1.94, 9.642], [9.621, 7.134, 5.596], [8.644, 1.46, 8.481], [10.139, 5.967, 7.9], [3.02, 0.403, 5.834], [2.766, 6.064, 14.655], [1.15, 6.773, 11.243], [10.828, 4.661, 18.94], [4.906, 0.113, 14.718], [7.213, 8.406, 14.603], [4.513, 3.719, 14.351], [0.461, 9.756, 5.401], [4.678, 6.051, 9.955], [0.999, 1.764, 8.663], [4.968, 6.046, 11.558], [2.16, 6.698, 7.49], [0.839, 7.231, 9.738], [7.015, 6.062, 15.775], [4.944, 6.432, 7.028], [1.363, 0.512, 6.01], [7.833, 2.55, 9.412], [6.83, 4.24, 11.29], [7.773, 0.113, 8.255], [3.465, 0.778, 9.822], [8.379, 9.39, 6.084], [0.49, 4.434, 16.096], [7.14, 9.61, 7.142], [4.124, 10.233, 6.891], [3.674, 7.267, 7.663], [5.68, 4.594, 13.652], [10.28, 2.947, 6.491], [7.559, 6.849, 14.477], [10.388, 7.176, 13.798], [2.924, 9.258, 11.87], [7.978, 3.132, 10.934], [4.678, 5.076, 18.261], [0.056, 8.493, 7.547], [9.87, 8.713, 6.095], [8.452, 1.618, 13.367], [4.442, 9.379, 12.395], [3.714, 7.162, 13.992], [4.452, 1.512, 10.838], [7.643, 1.831, 11.905], [3.105, 4.565, 14.018], [9.252, 5.818, 6.544], [8.962, 2.128, 7.029], [7.237, 6.41, 12.931], [0.767, 1.422, 17.351], [9.746, 4.379, 5.9], [3.961, 7.389, 9.258], [6.796, 8.162, 7.805], [7.65, 5.815, 6.949], [4.055, 0.388, 8.385], [0.745, 3.134, 7.807], [1.542, 2.735, 12.454], [5.682, 5.91, 23.064], [2.065, 9.277, 15.71], [0.661, -0.136, 14.426], [5.813, 3.325, 17.689], [5.681, 2.026, 24.537], [7.477, 4.985, 20.201], [3.931, 3.322, 24.167], [3.726, 9.017, 14.69], [2.182, 2.027, 24.54], [7.433, 8.574, 24.165], [0.432, -0.456, 22.779], [7.431, 2.073, 22.583], [0.822, 0.009, 18.211], [5.684, 7.279, 24.535], [5.681, 9.719, 24.589], [6.276, 8.99, 20.515], [3.93, 2.072, 22.582], [7.385, 1.635, 20.517], [3.932, 8.573, 24.165], [8.795, 0.078, 16.336], [7.429, 3.323, 24.167], [10.716, 3.678, 20.682], [6.462, 3.204, 19.749], [2.217, 6.434, 18.67], [3.932, -0.455, 22.775], [0.87, 1.962, 19.979], [9.18, 5.909, 23.065], [0.435, 7.323, 22.579], [9.8, 2.139, 17.672], [9.167, 0.586, 20.993], [0.432, 8.57, 24.166], [2.445, 0.354, 20.961], [3.933, 4.795, 22.778], [7.384, 6.834, 19.258], [4.629, 2.005, 18.349], [2.181, 5.909, 23.063], [7.068, 8.666, 17.561], [3.684, -0.347, 18.863], [7.906, 0.49, 18.792], [9.182, 7.278, 24.536], [9.181, 9.72, 24.594], [3.052, 1.825, 19.508], [9.708, 8.632, 20.126], [5.652, 5.572, 20.931], [0.433, 2.07, 22.585], [0.487, -0.157, 20.278], [0.426, 6.88, 19.902], [7.834, 8.774, 19.446], [10.144, 7.01, 17.978], [5.683, 0.66, 23.064], [3.933, 7.322, 22.58], [2.181, 4.468, 24.59], [5.681, 4.469, 24.592], [4.367, 9.434, 20.581], [2.182, 0.659, 23.067], [9.183, 2.028, 24.54], [4.777, 3.513, 15.891], [5.522, 0.77, 20.936], [9.178, 4.468, 24.593], [7.43, 4.795, 22.777], [1.932, 5.832, 21.023], [7.435, 7.323, 22.579], [2.181, 7.277, 24.534], [7.434, -0.453, 22.777], [2.183, 9.718, 24.592], [3.768, 5.692, 20.111], [0.431, 3.323, 24.169], [2.062, 2.312, 17.732], [8.808, 3.27, 20.574], [9.374, 5.751, 20.886], [9.184, 0.66, 23.068], [0.429, 4.795, 22.779], [7.495, 4.675, 18.082], [1.665, 8.596, 19.949], [2.981, 3.799, 19.795], [2.924, 6.06, 16.227], [7.195, 2.034, 16.867], [1.574, 5.226, 11.497], [7.257, 0.798, 14.043], [5.478, 0.794, 12.746], [3.135, 3.576, 11.45], [9.409, 5.284, 17.067], [2.174, 4.541, 17.586], [8.798, 3.093, 13.987], [10.236, 8.656, 14.29], [2.698, 10.009, 10.453], [10.307, 6.974, 12.178], [1.2, 6.292, 14.174], [4.6, 8.476, 16.431], [4.341, 2.498, 13.299], [5.849, 6.845, 17.562], [2.587, 8.512, 17.903], [0.848, 1.277, 15.751], [10.566, 3.974, 13.206], [6.693, 10.074, 15.892]]}, "run_times": ["melt and quench of 2 cells with the learned potential PET-MAD, 64 runs (167 atoms): 2,022 to 11,481 s each on 4 vCPUs (AMD EPYC, Intel Xeon).", "r²SCAN relaxation, 128 runs (167 atoms): 419 to 11,751 s each on 16 vCPUs (AMD EPYC, Intel Xeon).", "HSE06 single point, 4 runs (167 atoms): 603 to 1,278 s each on 16 vCPUs (AMD EPYC, Intel Xeon)."]}